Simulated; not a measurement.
{"formula": "PbTeO3", "space_group": "P4_1", "property": "point defect", "of": {"defect": "F on O's site", "site": ["O", "4a", 0.1215, 0.4773, 0.5976]}, "method": {"name": "HSE06 supercell at one k-point, with the atoms held where r²SCAN left them after a search in PBEsol, and corrected for its size", "program": "VASP 6.6.1, with our DFT code for the band gap and the permittivities, and pydefect 0.10.1 for the correction"}, "notes": ["Only the nearest neighbours are listed, so longer bonds may be left out.", "In such a compound of Pb, HSE06's gap may be too wide as well as too narrow, and the levels' depths err with it.", "The remaining notes are on the crystal's structure and ground state.", "The gap in r²SCAN is typically 20 to 30% too narrow, by our tests.", "With spin–orbit coupling a gap in r²SCAN is usually too narrow, so it needn't be nearer the real one than the gap without."], "values": {"host_band_gap_eV": 3.82, "stable_charges": [1, -1], "transition_levels": [{"charges": "+1/-1", "above_valence_band_eV": 3.01, "below_conduction_band_eV": 0.81}]}, "structure": {"cell": {"a": 5.363, "c": 11.998}, "sites": [["Pb", "4a", 0.2442, 0.2441, 0], ["Te", "4a", 0.2497, 0.2562, 0.4913], ["O", "4a", 0.018, 0.6143, 0.3387], ["O", "4a", 0.0634, 0.8801, 0.9521], ["O", "4a", 0.1215, 0.4773, 0.5976]], "relaxed_in": "r²SCAN", "starting_structure": "a calculated one from the Materials Project"}, "ground_state": {"method": "r²SCAN", "program": "our DFT code", "energy_above_hull_meV_per_atom": 0, "magnetic_order": "none"}, "notes_on_the_results": {"notes": ["Charges from +1 to −1 were calculated, in a supercell of 80 atoms whose images lie 10.7 Å apart. There, at one mean-value k-point, away from Γ, VASP relaxed 13 defect structures with PBEsol, and then, with r²SCAN, the best at each charge that the defect held. A relaxation stops, often at its first step in the second functional, once it is predicted to gain under 4 meV more in the first or 8 meV in the second, and that gain is counted. One that runs out of steps may have up to 50 meV left. The size correction (after Kumagai and Oba) uses a static permittivity of 22 to 28 by axis. Of three sites it is on the one that is lowest at a charge of +1, by 0.09 and 0.76 eV in PBEsol. Its other charges were started only there, and on another site its levels may differ.", "VASP then ran HSE06 on four of the defect's structures and on the perfect cell, with the atoms held. Those are the states that were stable in r²SCAN or might become so, and the hybrid hasn't tested any other charge. The valence-band top is the perfect cell's highest level, moved by r²SCAN's step from its k-point to the true top, and the gap of 3.8 eV is HSE06's by our DFT code. These values leave out spin–orbit coupling, which narrows the ground state's gap by 0.19 eV.", "As the Fermi level rises through the gap, the defect's charge goes from +1 to −1. (+1/−1) lies 3.01 eV above the valence-band top and 0.81 eV below the conduction-band bottom. It takes more than one electron at once (negative U), and there the charge 0 lies 0.43 eV higher.", "Counting from the valence-band top, the study from r²SCAN's energies, in the same gap, has (+1/−1) at 2.97 eV.", "At a charge of +1, it has 1 Te at 2.11 Å and 1 Pb at 2.62 Å, where O had 1 Te at 1.87 Å and 1 Pb at 2.45 Å. At a charge of −1, it has 1 Te at 2.26 Å, 2 Pb at 2.43 to 2.54 Å and 2 O at 2.65 Å, where O had 1 Te at 1.87 Å and 2 Pb at 2.45 to 2.73 Å (of which 1 Te is now 2.92 Å away), and lies 1.1 Å off the site."], "on_the_method": {"known_error": "Twenty donors' levels were 0.13 eV from measured ones on average, but the eight deeper than 0.1 eV were 0.3 off and the worst 1.2."}}, "run_times": {"this_property": ["Our DFT code, r²SCAN single point (20 atoms, 36 k-points): 16 s on 4 vCPUs (Intel Xeon 6975P-C).", "Our DFT code, HSE06 single point with band energies (20 atoms, 16 k-points, bands at 3 k-points): 86 s on 16 vCPUs (Intel Xeon).", "Our DFT code, r²SCAN single point with band energies (20 atoms, 64 k-points, bands at 4 k-points): 12 s on 4 vCPUs (AMD EPYC 9R45).", "Our DFT code, r²SCAN DFPT Γ-point phonons, permittivity and Born charges with their ground state (20 atoms, 36 k-points, further k-points of its own for the field's response): 4.5 min on 4 vCPUs (Intel Xeon Platinum 8375C).", "pydefect, finite-size charge corrections, 18 runs: 1 to 4 s each on 4 vCPUs (AMD EPYC), summing to 49 s.", "Its runs, timed or not, include those on the perfect crystal, and the semilocal search for the defect's structures."]}}